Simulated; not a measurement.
{"formula": "Sr2GeAsP", "space_group": "P2_1/m", "property": "band gap", "method": {"name": "HSE06, without phonons or spin–orbit coupling", "program": "dft", "known_error": "In our tests HSE06 closed several narrow gaps, of up to 0.3 eV, and an optical one of 0.75 eV. A zero can also be false where the real crystal has a lower symmetry."}, "values": {"band_gap_eV": 0.0}, "structure": {"cell": {"a": 7.305, "b": 4.426, "c": 8.343, "beta": 90.64}, "sites": [["Sr", "2e", 0.2414, 0.25, -0.0003], ["Sr", "2e", 0.2407, 0.25, 0.4968], ["Ge", "2e", 0.5732, 0.25, 0.7631], ["As", "2e", 0.9043, 0.25, 0.7489], ["P", "2e", 0.5635, 0.25, 0.2612]], "relaxed_in": "r²SCAN+rVV10", "starting_structure": "a calculated one from the Alexandria database"}, "ground_state": {"method": "r²SCAN+rVV10", "program": "dft", "energy_above_hull_meV_per_atom": 121, "band_gap_eV": 0.0, "magnetic_order": "none"}, "run_times": {"this_property": ["HSE06 single point with band energies (10 atoms, 72 k-points, bands at 9 k-points): 28 s on 16 vCPUs (AMD EPYC)."]}}